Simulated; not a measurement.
{"property": "binding energies and charge levels of a defect pair", "host": "cubic BN", "formula": "BN", "space_group": "F-43m", "defect": "a vacancy of B next to a vacancy of N", "symbol": "v_B–v_N", "method": "The defects' values and the gaps are calculated by DFT, and not measured. The main ones are the hybrid HSE06's, with PBE0's and r²SCAN's beside them where those were obtained. The program is the DFT code, a plane-wave PAW code, at 420 eV, with one mean-value k-point in each supercell. In every functional the cell is held at r²SCAN's lattice, and the host's sites and the distances between them are r²SCAN's. At each charge r²SCAN relaxed many starts in the small cell (sites, bonds made or broken, spins and random moves), and the best of those in the main cell. HSE06 then relaxed the best few at the charges that might be stable, with further starts where a carrier might settle on one atom. PBE0, whose gap is wider, relaxed HSE06's lowest states again. Charged cells have Kumagai and Oba's correction (Phys. Rev. B 89, 195205), by our own code, with the static permittivity. Band edges are the perfect crystal's in the same functional, a hybrid's from a coarse mesh plus r²SCAN's change to a fine one, and they aren't shifted to the measured gap. As a check of the size, r²SCAN's lowest structures were relaxed again in the large cell. There is no spin–orbit coupling, dispersion term or vibrational energy. Each run's spin is collinear and fixed. Open shells with no net spin were tried only on dangling bonds in a covalent crystal, or where some moments had turned over by themselves. Holes on separate anions were mostly tried only with parallel spins, so their net spin is undecided.", "known_error": "Against 60 measured levels of pairs, most of them in Si and none a deep one in an oxide, this method's HSE06 missed by 0.09 eV on average and by at most 0.42, so close levels or spins may be in the wrong order, and 14 of the 60 came out metastable or at or beyond a band's edge. Against 18 measured binding energies HSE06 missed by 0.21 eV on average and by at most 0.74, nearly always binding too strongly. Other functionals' values weren't checked against measurements. Levels in wide-gap oxides and nitrides are probably less sure, since they move with the share of exact exchange. The large cell moved about 95% of r²SCAN's levels and bindings by 0.09 eV or less, though it tends to move a layered host's further. Searching 61 defects again, with three times the random moves, found a lower state in HSE06 for 5 of them, by 0.2 to 0.5 eV, and at 7 of 183 stable charges.", "definitions": "The two parts are nearest neighbours of their kinds of site, and an interstitial lies beside its partner or on an atom beside it. A binding energy is the separate parts' energy less the pair's, so it's positive where they attract. At a fixed charge the parts share it in the cheapest way that their counted states allow, which may leave a hole (h⁺) or an electron (e⁻) to the crystal. At a given Fermi level each has its own stable charge, and electrons come and go at that level. A neutral defect is the lowest of its neutral state and its charged ones with their carriers given to the crystal, at the band's edge or self-trapped. Each charge has the lowest sites, shape and spin that were found for it, so a level may join states on unlike sites. Levels are thermodynamic. Stable charges, structures and unlabelled values are HSE06's. A level at or just beyond an edge is of a localised state, and may lie inside the real gap, above all where HSE06's is too narrow. Another functional's values are for the same charges, from its own valence band, and may lie outside its own gap. They're left out where no such state was obtained in it, or its lowest isn't counted. A state isn't counted if a carrier has over 30% of its weight spread on the far half of the atoms, so shallow, hydrogen-like levels are missing, and such a donor or acceptor shows as charged across the gap. Nor is one in which the host breaks down at an extreme charge, by joining its anions with more holes than the parts bring or by further atoms leaving their sites, though most that have a milder charge's shape do count, as do most pairs with v_O at +2. Such states weren't searched in full. A state's energy is its cell's less the perfect cell's, with its electrons exchanged at the valence band's top and no reservoir for its atoms. Its nearest atoms are in Å from its middle. An atom's moment is the spin in its share of the cell, which can be a neighbour's dangling bond's. A small v is a vacancy.", "notes_with_values_in_HSE06_unless_they_name_another_method": ["Some of these results are doubtful; see the notes after them."], "band_gap_eV": {"HSE06": 5.79, "PBE0": 6.56, "r2SCAN": 5.0}, "binding_energies": {"at_fixed_charge": [{"reaction": "v_B(0) + v_N(+2) → v_B–v_N(+2)", "binding_eV": {"HSE06": 3.13, "PBE0": 3.13, "r2SCAN": 2.88, "r2SCAN_in_the_large_cell": 2.93}}, {"reaction": "v_B(0) + v_N(+1) → v_B–v_N(+1)", "binding_eV": {"HSE06": 2.61, "PBE0": 2.62, "r2SCAN": 2.35, "r2SCAN_in_the_large_cell": 2.32}}, {"reaction": "v_B(-1) + v_N(+1) → v_B–v_N(0)", "binding_eV": {"HSE06": 3.03, "PBE0": 3.05, "r2SCAN": 2.69, "r2SCAN_in_the_large_cell": 2.73}}, {"reaction": "v_B(-2) + v_N(+1) → v_B–v_N(-1)", "binding_eV": {"HSE06": 3.47, "PBE0": 3.47, "r2SCAN": 3.37, "r2SCAN_in_the_large_cell": 3.37}}, {"reaction": "v_B(-3) + v_N(+1) → v_B–v_N(-2)", "binding_eV": {"HSE06": 4.07, "PBE0": 4.08, "r2SCAN": 3.95, "r2SCAN_in_the_large_cell": 3.99}}], "by_fermi_level_in_HSE06": [{"fermi_level": "the valence band's top", "reaction": "v_B(+1) + v_N(+3) + 2 e⁻ → v_B–v_N(+2)", "binding_eV": {"HSE06": 2.38}}, {"fermi_level": "mid-gap", "reaction": "v_B(-2) + v_N(+1) → v_B–v_N(-1)", "binding_eV": {"HSE06": 3.47}}, {"fermi_level": "the conduction band's bottom", "reaction": "v_B(-3) + v_N(-1) → v_B–v_N(-2) + 2 e⁻", "binding_eV": {"HSE06": 1.85}}], "between_neutral_defects_in_HSE06": {"binding_eV": {"HSE06": 5.44}, "with_their_carriers_in_the_crystal": []}, "further_apart_in_r2SCAN": {"charge": 0, "about": "Some pairings beyond nearest neighbours, on the nearest pair's kinds of site, each relaxed once at its spin, with no search. A negative energy means that it's bound more strongly.", "pairings": [{"sites_apart_Å": 2.99, "energy_above_the_nearest_pair_eV": {"r2SCAN": 1.93}}]}}, "stable_charges_in_HSE06": [2, 1, 0, -1, -2], "charge_transition_levels": [{"transition": "(+2/+1)", "above_valence_band_eV": {"HSE06": 1.16, "PBE0": 1.52, "r2SCAN": 0.64, "r2SCAN_in_the_large_cell": 0.72}, "below_conduction_band_in_HSE06_eV": 4.64}, {"transition": "(+1/0)", "above_valence_band_eV": {"HSE06": 1.82, "PBE0": 2.19, "r2SCAN": 1.32, "r2SCAN_in_the_large_cell": 1.27}, "below_conduction_band_in_HSE06_eV": 3.97}, {"transition": "(0/-1)", "above_valence_band_eV": {"HSE06": 2.42, "PBE0": 2.81, "r2SCAN": 1.67, "r2SCAN_in_the_large_cell": 1.7}, "below_conduction_band_in_HSE06_eV": 3.37}, {"transition": "(-1/-2)", "above_valence_band_eV": {"HSE06": 2.9, "PBE0": 3.27, "r2SCAN": 2.43, "r2SCAN_in_the_large_cell": 2.4}, "below_conduction_band_in_HSE06_eV": 2.89}], "parts_alone": {"v_B": {"stable_charges_in_HSE06": [1, 0, -1, -2, -3], "charge_transition_levels": [{"transition": "(+1/0)", "above_valence_band_eV": {"HSE06": 0.26, "PBE0": 0.63, "r2SCAN": -0.21, "r2SCAN_in_the_large_cell": -0.21}, "below_conduction_band_in_HSE06_eV": 5.54}, {"transition": "(0/-1)", "above_valence_band_eV": {"HSE06": 2.24, "PBE0": 2.62, "r2SCAN": 1.66, "r2SCAN_in_the_large_cell": 1.68}, "below_conduction_band_in_HSE06_eV": 3.55}, {"transition": "(-1/-2)", "above_valence_band_eV": {"HSE06": 2.86, "PBE0": 3.23, "r2SCAN": 2.35, "r2SCAN_in_the_large_cell": 2.34}, "below_conduction_band_in_HSE06_eV": 2.93}, {"transition": "(-2/-3)", "above_valence_band_eV": {"HSE06": 3.51, "PBE0": 3.88, "r2SCAN": 3.01, "r2SCAN_in_the_large_cell": 3.02}, "below_conduction_band_in_HSE06_eV": 2.29}]}, "v_N": {"stable_charges_in_HSE06": [3, 2, 1, 0, -1], "charge_transition_levels": [{"transition": "(+3/+2)", "above_valence_band_eV": {"HSE06": 0.49, "PBE0": 0.87, "r2SCAN": -0.15, "r2SCAN_in_the_large_cell": -0.16}, "below_conduction_band_in_HSE06_eV": 5.31}, {"transition": "(+2/+1)", "above_valence_band_eV": {"HSE06": 0.64, "PBE0": 1.02, "r2SCAN": 0.11, "r2SCAN_in_the_large_cell": 0.1}, "below_conduction_band_in_HSE06_eV": 5.15}, {"transition": "(+1/0)", "above_valence_band_eV": {"HSE06": 4.66, "PBE0": 5.03, "r2SCAN": 3.99, "r2SCAN_in_the_large_cell": 3.98}, "below_conduction_band_in_HSE06_eV": 1.14}, {"transition": "(0/-1)", "above_valence_band_eV": {"HSE06": 4.71, "PBE0": 5.09, "r2SCAN": 4.18, "r2SCAN_in_the_large_cell": 4.16}, "below_conduction_band_in_HSE06_eV": 1.08}], "levels_at_or_just_beyond_an_edge_in_HSE06": [{"transition": "(-1/-3)", "above_valence_band_eV": {"HSE06": 5.92, "PBE0": 6.3, "r2SCAN": 5.24}, "below_conduction_band_in_HSE06_eV": -0.13, "below_conduction_band_in_PBE0_eV": 0.26}]}}, "states": [{"method": "HSE06", "charge": 4, "stable_for_fermi_levels_eV": null, "net_spin_μB": 0, "structure": "A 4-fold site of N is empty. A 4-fold site of B is empty. The two empty sites are 1.56 Å apart.", "energy_eV": {"HSE06": 550.517}, "of_which_Kumagai_Oba_correction_eV": 2.761}, {"method": "HSE06", "charge": 3, "stable_for_fermi_levels_eV": null, "net_spin_μB": 1, "structure": "A 4-fold site of B is empty. A 4-fold site of N is empty. The two empty sites are 1.56 Å apart. Its largest moments, in μB, are 0.72 on N, 0.71 on N and -0.66 on N. With opposed moments it may be a broken-symmetry stand-in, in which case the true spin state and the gaps to other spins may differ.", "energy_eV": {"HSE06": 548.693}, "of_which_Kumagai_Oba_correction_eV": 1.614}, {"method": "HSE06", "charge": 2, "stable_for_fermi_levels_eV": [0.0, 1.16], "net_spin_μB": 2, "structure": "A 4-fold site of B is empty. A 4-fold site of N is empty. The two empty sites are 1.56 Å apart. Its largest moments, in μB, are 0.55 on N, 0.54 on N and 0.54 on N.", "energy_eV": {"HSE06": 548.168}, "of_which_Kumagai_Oba_correction_eV": 0.656, "nearest_atoms": ["N 0.51 1.42 1.42", "N -1.42 1.42 -0.51", "N -1.42 -0.52 1.42", "B 1.55 0.66 -1.55", "B 1.55 -1.55 0.66", "B -0.66 -1.55 -1.55"], "next_state_found": {"method": "HSE06", "higher_by_eV": {"HSE06": 0.21}, "net_spin_μB": 0, "structure": "A 4-fold site of B is empty. A 4-fold site of N is empty. The two empty sites are 1.56 Å apart. Its largest moments, in μB, are 0.68 on N and -0.65 on N. With opposed moments it may be a broken-symmetry stand-in, in which case the true spin state and the gaps to other spins may differ."}}, {"method": "HSE06", "charge": 1, "stable_for_fermi_levels_eV": [1.16, 1.82], "net_spin_μB": 1, "structure": "A 4-fold site of B is empty. A 4-fold site of N is empty. The two empty sites are 1.56 Å apart. Its largest moments, in μB, are 0.64 on N.", "energy_eV": {"HSE06": 549.327}, "of_which_Kumagai_Oba_correction_eV": 0.051, "nearest_atoms": ["N 1.38 -1.42 -0.52", "N 1.38 0.52 1.42", "N -0.53 -1.44 1.44", "B 0.66 1.54 -1.54", "B -1.54 1.55 0.67", "B -1.54 -0.67 -1.55"], "next_state_found": {"method": "HSE06", "higher_by_eV": {"HSE06": 0.31}, "net_spin_μB": 3, "structure": "A 4-fold site of B is empty. A 4-fold site of N is empty. The two empty sites are 1.56 Å apart. Its largest moments, in μB, are 0.56 on N, 0.55 on N, 0.55 on N, 0.23 on B, 0.23 on B and 0.23 on B."}}, {"method": "HSE06", "charge": 0, "stable_for_fermi_levels_eV": [1.82, 2.42], "net_spin_μB": 0, "structure": "A 4-fold site of B is empty. A 4-fold site of N is empty. The two empty sites are 1.56 Å apart.", "energy_eV": {"HSE06": 551.147}, "of_which_Kumagai_Oba_correction_eV": 0, "nearest_atoms": ["N -1.41 -0.54 1.41", "N 0.54 1.41 1.41", "N -1.41 1.41 -0.54", "B 1.54 -1.54 0.67", "B -0.67 -1.54 -1.54", "B 1.54 0.67 -1.54"], "next_state_found": {"method": "HSE06", "higher_by_eV": {"HSE06": 0.21}, "net_spin_μB": 2, "structure": "A 4-fold site of B is empty. A 4-fold site of N is empty. The two empty sites are 1.56 Å apart. Its largest moments, in μB, are 0.63 on N, 0.24 on B, 0.24 on B, 0.22 on B and 0.15 on N."}}, {"method": "HSE06", "charge": -1, "stable_for_fermi_levels_eV": [2.42, 2.9], "net_spin_μB": 1, "structure": "A 4-fold site of B is empty. A 4-fold site of N is empty. The two empty sites are 1.56 Å apart. Its largest moments, in μB, are 0.62 on N and 0.13 on N.", "energy_eV": {"HSE06": 553.571}, "of_which_Kumagai_Oba_correction_eV": 0.424, "nearest_atoms": ["B -0.42 -1.36 -1.36", "B 1.36 0.42 -1.37", "B 1.36 -1.37 0.42", "N -1.40 1.43 -0.50", "N -1.40 -0.51 1.43", "N 0.52 1.45 1.44"], "next_state_found": {"method": "HSE06", "higher_by_eV": {"HSE06": 0.14}, "net_spin_μB": 1, "structure": "A 4-fold site of B is empty. A 4-fold site of N is empty. The two empty sites are 1.56 Å apart. Its largest moments, in μB, are 0.23 on B, 0.23 on B and 0.23 on B."}}, {"method": "HSE06", "charge": -2, "stable_for_fermi_levels_eV": [2.9, 5.79], "net_spin_μB": 0, "structure": "A 4-fold site of B is empty. A 4-fold site of N is empty. The two empty sites are 1.56 Å apart.", "energy_eV": {"HSE06": 556.474}, "of_which_Kumagai_Oba_correction_eV": 1.385, "nearest_atoms": ["B 1.36 0.42 -1.36", "B -0.42 -1.36 -1.36", "B 1.36 -1.36 0.42", "N -1.42 1.42 -0.52", "N 0.52 1.42 1.42", "N -1.42 -0.52 1.42"]}, {"method": "HSE06", "charge": -3, "stable_for_fermi_levels_eV": null, "net_spin_μB": 1, "structure": "A 4-fold site of N is empty. A 4-fold site of B is empty. The two empty sites are 1.56 Å apart. Its largest moments, in μB, are 0.51 on B.", "energy_eV": {"HSE06": 563.018}, "of_which_Kumagai_Oba_correction_eV": 2.73}, {"method": "HSE06", "charge": -4, "stable_for_fermi_levels_eV": null, "net_spin_μB": 0, "structure": "A 4-fold site of B is empty. Of the host's other atoms, these have drawn together: N–B from 2.55 to 1.71 Å.", "energy_eV": {"HSE06": 569.043}, "of_which_Kumagai_Oba_correction_eV": 4.613}], "search": {"charges_tried": [-4, -3, -2, -1, 0, 1, 2, 3, 4], "r2SCAN_relaxations_in_the_small_cell": 371, "r2SCAN_relaxations_in_the_main_cell": 43, "HSE06_relaxations": 15}, "host_crystal": {"lattice": "relaxed in r²SCAN", "primitive_cell_Å": ["1.8048 -1.8048 0.0000", "-1.8048 0.0000 -1.8048", "1.8048 1.8048 0.0000"], "atoms_Å": ["B 0.0000 0.0000 0.0000", "N 0.9024 -0.9024 -0.9024"], "static_permittivity_in_r2SCAN_xx_yy_zz": [6.9, 6.9, 6.9], "supercells": {"small": {"atoms": 96, "nearest_image_Å": 8.8}, "main": {"atoms": 216, "nearest_image_Å": 10.8, "matrix": [[-3, 0, 3], [-3, 0, -3], [-3, -6, -3]], "k_point": [0.23, -0.23, -0.25]}, "large": {"atoms": 512, "nearest_image_Å": 14.4}}}, "notes_on_the_results": {"notes_with_values_in_HSE06_unless_they_name_another_method": ["v_B(+1) has another spin within 0.1 eV, so its spin is undecided.", "v_B(-3) has a charge correction of 2.6 eV, so its energy is less sure.", "v_N(-3) is metastable: in r²SCAN the same atoms are 3.29 eV lower as another defect, which isn't counted and wasn't itself searched. There: One B lies on a 4-fold site of N, with 3 B at 1.60 Å. A 4-fold site of B is empty, 1.56 Å from the B.", "v_N(-3) has no site that counts as empty, since an atom has moved to within 1 Å of the vacancy's.", "In r²SCAN, at some Fermi levels, the atoms of v_N are lower as another defect of charge -3, which isn't counted. There: One B lies on a 4-fold site of N, with 3 B at 1.60 Å. A 4-fold site of B is empty, 1.56 Å from the B."]}, "run_times": ["search of many r²SCAN relaxations, four at a time, in the small cell, 15 runs (94 to 95 atoms): 327 to 844 s each on 16 vCPUs (AMD EPYC).", "r²SCAN relaxation, in the main cell, 45 runs: 24 to 295 s each on 8 vCPUs (AMD EPYC, Intel Xeon).", "HSE06 band edges, in the primitive cell (2 atoms): 5 s on 32 vCPUs (AMD EPYC).", "r²SCAN band edges, in the primitive cell, 2 runs (2 atoms): 6 to 28 s each on 32 vCPUs (AMD EPYC).", "HSE06 relaxation, in the main cell, 16 runs: 4 to 18 s each on one H100.", "r²SCAN relaxation, in the large cell, 6 runs: 4 to 12 s each on one H100.", "PBE0 relaxation, in the main cell, 6 runs: 4 to 7 s each on one H100.", "PBE0 band edges, in the primitive cell (2 atoms): 5 s on 32 vCPUs (AMD EPYC)."]}